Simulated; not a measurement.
{"formula": "TiV2Mo5", "space_group": "I4/mmm", "property": "optical response and colour of a metal", "method": {"name": "r²SCAN", "program": "dft", "known_error": "In our tests on 21 metals, its reflectance near 633 nm missed the measured one by 4 percentage points in the median, but by 19 to 28 in copper, TiN and AuAl₂, and in an earlier test by 38 in VN."}, "notes": ["The spectrum is that of independent particles, without local fields or spin–orbit coupling. The free electrons' damping isn't calculated, but taken as 0.1 eV. The transitions between bands are smeared by 0.1 eV, and their lifetimes, which would smooth peaks and dips, are left out.", "A reflectance is a flat surface's at normal incidence, and the colour is that of its mirror reflection in daylight. They and ε are means over polarisations. The film is free-standing and has that mean ε, and the sunlight is AM1.5G. The sphere is far smaller than the wavelength, and a value for a range is a mean over photon energy.", "The lowest plasmon is taken as the first energy at which ε₁ rises through zero with an ε₂ under 2, or under 5 if that zero is sharp. The strongest peak of energy loss can lie far higher. Over 8 eV ε₁ often grazes zero, so the plasmon can be many eV wide, and another zero could have counted. Its energy hasn't been tested against measurement."], "structure": {"cell": {"a": 6.203, "c": 6.207}, "sites": [["Ti", "2a", 0, 0, 0], ["V", "4c", 0, 0.5, 0], ["Mo", "2b", 0, 0, 0.5], ["Mo", "8f", 0.25, 0.25, 0.25]], "relaxed_in": "r²SCAN", "starting_structure": "a calculated one from the Alexandria database"}, "values": {"unscreened_plasma_energy_of_free_electrons_eV": 7.41, "polarisation_of_plasmon_and_onset": "none, as they are those of the mean ε", "lowest_plasmon_eV": 11.21, "interband_onset_eV": null, "reflectance_percent": {"450 nm": 58, "550 nm": 60, "633 nm": 62, "650 nm": 62}, "permittivity_at_633_nm": {"ε1": -3.4, "ε2": 29}, "interband_ε2": {"0.5 eV": 70, "0.75 eV": 44, "1 eV": 31, "1.25 eV": 31, "1.5 eV": 30, "2 eV": 28, "3 eV": 21, "5 eV": 15}, "plasmonic_quality_−ε1/ε2_at_633_nm": 0.12, "colour_CIELAB": {"L*": 82, "a*": -1, "b*": 2, "C*": 2}, "sunlight_absorbed_by_an_opaque_piece_percent": 32, "daylight_through_a_10_nm_film_percent": 15, "width_of_hyperbolic_range_eV": 0.0, "absorption_of_a_small_sphere_in_water_um2_per_um3": {"400 to 700 nm": 10, "700 to 1350 nm": 3.8}, "mean_interband_ε2_from_800_to_2500_nm": 39}, "ground_state": {"method": "r²SCAN", "program": "dft", "energy_above_hull_meV_per_atom": 45, "magnetic_order": "none"}, "notes_on_the_results": {"notes": ["The mean ε₁ first rises through zero at 3.27 eV, but with an ε₂ of 21 that is too damped to count as a plasmon. The lowest zero that is sharp, or has little loss, is the plasmon at 11.21 eV.", "Up to 8 eV, the mean ε₂ of the transitions between bands has a local peak of 25 at 3.8 eV. It is already over 1 at 0.3 eV, the lowest energy that is looked at, so no onset is given. A clear window, in which it stays under 1 just above the plasmon, is looked for only where the plasmon lies under 5 eV.", "The absorption of a small sphere of it in water has no strong, clear peak between 0.5 and 5 eV, but rises to 26 μm² per μm³ by 5 eV. The sphere's plasmon needs ε₁ near −3.5 and a small ε₂.", "From 2.83 eV to 3.07 eV, ε₁ is negative for one polarisation and positive for another. But to count as hyperbolic it has to be larger in size than ε₂ in both, and no such range is 0.05 eV wide. Within that stretch it comes nearest at 2.92 eV, where ε is −1.8 + 21i across c and 0.51 + 23i along c."]}, "run_times": {"this_property": ["r²SCAN single point with independent-particle optics (8 atoms, 8×8×8 k-mesh, 133 bands, k·p interpolation between the k-points): 1.7 min on 4 vCPUs (AMD EPYC)."]}}